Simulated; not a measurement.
{"formula": "MgCo5Ga4", "space_group": "P4/mmm", "property": "relaxed structure and formation energy", "method": {"name": "r²SCAN", "program": "dft", "known_error": "On magnetic metals in our tests, it missed measured formation enthalpies by 0.08 eV per atom and volumes by 2% on average. Its competing phases and elements may have used any of our builds. Put on one zero, their energies agreed within 0.13 meV per atom in nine of ten, but about one magnetic run in fifty ended in another state."}, "notes": ["A learned potential took the relaxation's first steps, and DFT finished it. No distortion of lower symmetry was looked for, except any that an order of spins or orbitals brings, so the crystal may be unstable against one.", "The hull is built from a list of measured and predicted phases of these elements, in the same method. Most of those were relaxed by a learned potential and then loosely by DFT, which in a few left the potential's cell as it was.", "In our tests the cohesive energies of 22 transition metals missed by 0.4 eV per atom on average, and a compound carries its elements' errors in proportion.", "The states at the Fermi level are averaged over about 0.1 eV.", "A label such as Co1 counts that element's sites, in the structure's order.", "The formation energy is relative to hcp Mg, ferromagnetic fcc Co (lower in r²SCAN than its usual form) and α-Ga.", "Our list of phases has no other structure of this formula, so none was compared.", "r²SCAN puts the magnetic metals Cr, Fe and Co too low in energy beside many of their compounds, so one that has been made can seem unstable, most of all where that element is among its competing phases. In our tests, the formation energies of CoSb, Co₂P, Zr₂Co, HfCo₂, FeGe, FeSi and Cr₃Si lay about 0.1 to 0.2 eV per atom above measured ones, but those of Pt's alloys with Cr or Fe (CrPt₃, FePt, FePt₃ and Fe₃Pt) lay about as far below.", "r²SCAN can give a metal moments that are too large, or that the real one lacks, and can choose the wrong order."], "caution": "Some of these results are doubtful; see the notes after them.", "structure": {"cell": {"a": 2.91, "c": 14.324}, "sites": [["Mg", "1a", 0, 0, 0], ["Co", "1d", 0.5, 0.5, 0.5], ["Co", "2h", 0.5, 0.5, 0.1145], ["Co", "2h", 0.5, 0.5, 0.3058], ["Ga", "2g", 0, 0, 0.2043], ["Ga", "2g", 0, 0, 0.4018]], "relaxed_in": "r²SCAN", "before_relaxation": {"source": "a calculated one from the Alexandria database", "space_group": "P4/mmm", "cell": {"a": 2.905, "c": 14.545}, "sites": [["Mg", "1a", 0, 0, 0], ["Co", "1d", 0.5, 0.5, 0.5], ["Co", "2h", 0.5, 0.5, 0.1134], ["Co", "2h", 0.5, 0.5, 0.305], ["Ga", "2g", 0, 0, 0.203], ["Ga", "2g", 0, 0, 0.4013]]}}, "values": {"formation_energy_eV_per_atom": -0.115, "energy_above_hull_meV_per_atom": 60, "cohesive_energy_eV_per_atom": 3.78, "band_gap_eV": 0.0, "states_at_fermi_level_per_eV_per_atom": 0.28, "unenhanced_sommerfeld_coefficient_mJ_per_K2_per_mol_of_atoms": 0.65, "density_g_per_cm3": 8.18, "volume_Å3_per_atom": 12.13, "magnetic_order": "antiferromagnetic", "kind_of_order_is_decided_in_this_method": true, "net_moment_μB_per_formula_unit": 0.0, "dimensions_of_bonding": 3, "is_polar": false, "nearest_neighbours_Å": {"Co–Ga": 2.43, "Mg–Co": 2.63}, "neighbours": {"Mg": "8 Co at 2.63 Å, 4 Mg at 2.91 Å and 2 Ga at 2.93 Å", "Co1": "8 Ga at 2.49 Å and 6 Co (2 at 2.78 and 4 at 2.91 Å)", "Co2": "4 Ga at 2.43 Å, 4 Mg at 2.63 Å and 5 Co (1 at 2.74 and 4 at 2.91 Å)", "Co3": "8 Ga (4 at 2.47 and 4 at 2.52 Å) and 6 Co (1 at 2.74, 1 at 2.78 and 4 at 2.91 Å)", "Ga1": "8 Co (4 at 2.43 and 4 at 2.52 Å), 5 Ga (1 at 2.83 and 4 at 2.91 Å) and 1 Mg at 2.93 Å", "Ga2": "8 Co (4 at 2.47 and 4 at 2.49 Å) and 6 Ga (1 at 2.81, 1 at 2.83 and 4 at 2.91 Å)"}, "lowest_mixture_of_other_formulas": [{"formula": "CoGa", "space_group": "Pm-3m", "share_of_atoms": 0.7, "formation_energy_eV_per_atom": -0.189, "structure_is_from": "the Materials Project"}, {"formula": "Mg2Co3Ga", "space_group": "R-3m", "share_of_atoms": 0.3, "formation_energy_eV_per_atom": -0.141, "structure_is_from": "our own calculations"}], "energy_above_that_mixture_meV_per_atom": 60}, "notes_on_the_results": {"notes": ["The relaxed crystal is itself among the listed phases, one from Alexandria.", "In its magnetic order, a distortion strains the crystal by up to 2.0%, which is averaged out in the structure that is given.", "Its electrons could fill whole bands, but these overlap the next by at least 1.10 eV."]}, "run_times": {"relaxation_and_ground_state": ["The learned potential PET-OMat, first guess at the structure, which DFT may not use (10 atoms): 11 s on 4 vCPUs (AMD EPYC).", "r²SCAN single point, 13 runs (10 atoms): from 11 s (392 k-points, light settings) to 42 s (392 k-points, spin-polarised, light settings) on 4 vCPUs (AMD EPYC), summing to 6.1 min.", "r²SCAN single point, 24 runs (spin-polarised): from 13 s (20 atoms, 200 k-points, light settings) to 34 s (20 atoms, 392 k-points) on 16 vCPUs (AMD EPYC), summing to 7.5 min.", "r²SCAN relaxation, 5 runs (spin-polarised): from 15 s (10 atoms, 324 k-points, 6 steps) to 35 s (20 atoms, 160 k-points, 6 steps) on 16 vCPUs (AMD EPYC), summing to 2.1 min.", "r²SCAN single point (10 atoms, 72 k-points, spin-polarised): 39 s on 4 vCPUs (AMD EPYC).", "r²SCAN single point with band energies (20 atoms, 392 k-points, bands at 177 k-points, spin-polarised): 60 s on 16 vCPUs (AMD EPYC).", "Together these used 3.3 vCPU-hours."]}}